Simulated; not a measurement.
{"formula": "CrPd5As", "space_group": "P4/mmm", "property": "core-level shift in X-ray photoemission", "of": {"line": "Pd 3d", "reference": "palladium, in space group 225"}, "method": {"name": "r²SCAN without spin–orbit coupling, with a core electron lifted to the Fermi level on one atom in a supercell of 56 atoms, and the valence electrons relaxed (ΔSCF). Our own script subtracts the reference crystal's result", "program": "VASP 6.6.1", "known_error": "Our only tests on magnets were ten lines of Fe, Co, Ni, NiO, Co₃Sn₂S₂, CuBi₂O₄ and VN (to which r²SCAN gives moments), of which divalent Cu's lay 1.5 eV below the measured one, and the others from 0.7 below to 0.4 above, while in ionic oxides without moments most lines were about 1 eV too high."}, "notes": ["The sites of Pd are numbered as the structure lists them, and a value without a site is the mean over its atoms.", "A positive shift is a higher binding energy than the reference's. The initial-state part is from the level's depth in the ground state, and the screening part is positive where the hole is screened less well than in the reference. Satellites, vibrations and surfaces are left out.", "The level's depth is from the crystal's own cell, and the screening part from two runs of the supercell with the same settings, with the hole and without. There the hole's atom is a species of its own, and the others may have softer PAW files.", "The reference was calculated at its measured structure.", "The remaining notes are on the crystal's structure and ground state.", "r²SCAN can give a metal moments that are too large, or that the real one lacks, and can choose the wrong order."], "values": {"binding_energy_from_the_fermi_level_eV": 336.04, "binding_energy_shift_eV": 0.96, "initial_state_part_eV": 0.42, "screening_part_eV": 0.54, "binding_energy_from_the_fermi_level_by_site_eV": {"Pd1": 335.72, "Pd2": 336.13}, "binding_energy_shift_by_site_eV": {"Pd1": 0.64, "Pd2": 1.05}, "initial_state_part_by_site_eV": {"Pd1": 0.15, "Pd2": 0.49}, "screening_part_by_site_eV": {"Pd1": 0.49, "Pd2": 0.55}, "counted_from": "the Fermi level", "reference_counted_from": "the Fermi level"}, "structure": {"cell": {"a": 3.954, "c": 6.969}, "sites": [["Cr", "1a", 0, 0, 0], ["Pd", "1c", 0.5, 0.5, 0], ["Pd", "4i", 0, 0.5, 0.282], ["As", "1d", 0.5, 0.5, 0.5]], "relaxed_in": "r²SCAN", "starting_structure": "a calculated one from the Open Quantum Materials Database"}, "ground_state": {"method": "r²SCAN", "program": "our DFT code", "energy_above_hull_meV_per_atom": 0, "magnetic_order": "antiferromagnetic"}, "notes_on_the_results": {"notes": ["The spins were started in the crystal's antiferromagnetic order. The reference, palladium, is calculated with no moments allowed, so any shift includes what the moments themselves do."]}, "run_times": {"this_property": ["VASP, r²SCAN ground state with its core levels, 2 runs: 15 s (1 atom, 24×24×24 k-mesh) and 12 min (14 atoms, 392 k-points, spin-polarised) on 16 vCPUs (AMD EPYC).", "VASP, r²SCAN ΔSCF core-level binding energy from a ground state and a core-hole run, 3 runs: from 4.9 min (27 atoms, 4×4×4 k-mesh) to 2.9 h (56 atoms, 36 k-points, spin-polarised) on 16 vCPUs, summing to 5.0 h.", "Together these used 83 vCPU-hours.", "Its runs, timed or not, include those on its reference."]}}